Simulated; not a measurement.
{"formula": "Li2Sn2S3", "space_group": "C2/m", "property": "Bader charges", "method": {"name": "r²SCAN, with Bader's analysis of the density", "program": "our DFT code", "known_error": "In our tests on over 100 crystals, our DFT code's and VASP's mean charges of an element differed by 0.01 e in the median, and by about 0.3 e at most, in perchlorates, where our DFT code's match a calculation with all the electrons."}, "notes": ["A Bader charge is not an oxidation state: in a salt it's usually smaller, and in an alloy it also counts how the atoms share the space.", "Our own script averages the atoms' charges, and gives any maximum of the density on a bond between two like atoms of a non-metal or metalloid to those atoms.", "The values leave out spin–orbit coupling."], "values": {"mean_charges_e": {"Li": 0.88, "Sn": 1.04, "S": -1.28}, "mean_basin_volumes_Å3": {"Li": 3.6, "Sn": 25.7, "S": 31.7}}, "structure": {"cell": {"a": 13.277, "b": 4.094, "c": 6.424, "beta": 118.44}, "sites": [["Li", "4i", 0.1882, 0, 0.0487], ["Sn", "4i", 0.4063, 0, 0.6453], ["S", "2a", 0, 0, 0], ["S", "4i", 0.2294, 0, 0.7145]], "relaxed_in": "r²SCAN", "starting_structure": "a calculated one from the Alexandria database"}, "ground_state": {"method": "r²SCAN", "program": "our DFT code", "energy_above_hull_meV_per_atom": 39, "magnetic_order": "none"}, "notes_on_the_results": {"notes": ["The remaining notes are on the crystal's structure and ground state.", "At its size, the gap in r²SCAN is typically 20 to 40% too narrow, by our tests, and can be under half the real one."]}, "run_times": {"this_property": ["Our DFT code, r²SCAN single point with Bader charges (7 atoms, 240 k-points): 8 s on 4 vCPUs (AMD EPYC)."]}}